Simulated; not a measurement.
{"formula": "Hf2MnAl", "space_group": "P4/mmm", "property": "Bader charges", "method": {"name": "r²SCAN, with Bader's analysis of the density", "program": "our DFT code", "known_error": "In our tests on over 100 crystals, our DFT code's and VASP's mean charges of an element differed by 0.01 e in the median, and by about 0.3 e at most, in perchlorates, where our DFT code's match a calculation with all the electrons."}, "notes": ["A Bader charge is not an oxidation state: in a salt it's usually smaller, and in an alloy it also counts how the atoms share the space.", "Our own script averages the atoms' charges, and gives any maximum of the density on a bond between two like atoms of a non-metal or metalloid to those atoms.", "Electrons between the atoms, as in an electride, count as an atom's unless the density has a maximum there.", "The values leave out spin–orbit coupling."], "values": {"mean_charges_e": {"Hf": 1.02, "Mn": -1.18, "Al": -0.85}, "mean_basin_volumes_Å3": {"Hf": 15.6, "Mn": 17.4, "Al": 19.6}}, "structure": {"cell": {"a": 3.234, "c": 6.517}, "sites": [["Hf", "2g", 0, 0, 0.2298], ["Mn", "1c", 0.5, 0.5, 0], ["Al", "1d", 0.5, 0.5, 0.5]], "relaxed_in": "r²SCAN", "starting_structure": "a calculated one from the Alexandria database"}, "ground_state": {"method": "r²SCAN", "program": "our DFT code", "energy_above_hull_meV_per_atom": 90, "magnetic_order": "none"}, "run_times": {"this_property": ["Our DFT code, r²SCAN single point with Bader charges (4 atoms, 3,072 k-points): 24 s on 4 vCPUs (AMD EPYC)."]}}